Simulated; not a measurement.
{"formula": "NiPt5Sb", "space_group": "P4/mmm", "property": "Mössbauer parameters", "of": {"nucleus": "121Sb"}, "method": {"name": "r²SCAN", "program": "dft", "known_error": "In our tests its isomer shifts missed 16 measured ones by 0.5 mm/s on average, and its quadrupole couplings missed 83 measured ones of various elements, three of them Sb's, by 10% in the median."}, "notes": ["The parameters are for atoms at rest. Velocities are for the γ ray of 37.13 keV. The coupling is eQVzz, for the ground level's tabulated quadrupole moment Q of −543 mb (Stone, IAEA, INDC(NDS)-0833, 2021).", "The hyperfine field rests on the calculated magnetic order, leaves out its orbital and dipolar parts, and isn't given as a value. At Sb in Pd₂MnSb it was 15% too large (Phys. Rev. C 13, OSTI 7362589).", "The isomer shift is against InSb, from the density at the nucleus by a straight line that is fitted to the measured shifts of 16 sites. In our tests that line put InSb itself at +0.47 mm/s, and not at zero. How well it ranks similar crystals hasn't been tested.", "Spin–orbit coupling is left out, which can move the gradients at and beside Pt and Sb. In our tests it moved some heavy elements' by next to nothing, and Bi's in Bi₂Se₃ by over half.", "The gradients are those of the magnetic state, whose order, uneven filling of the orbitals or slight distortion can give a site a gradient or an asymmetry that the structure's symmetry forbids.", "The remaining notes are on the crystal's structure and ground state.", "r²SCAN can give a metal moments that are too large, or that the real one lacks, and can choose the wrong order."], "structure": {"cell": {"a": 3.876, "c": 7.691}, "sites": [["Ni", "1a", 0, 0, 0], ["Pt", "1c", 0.5, 0.5, 0], ["Pt", "4i", 0, 0.5, 0.2551], ["Sb", "1d", 0.5, 0.5, 0.5]], "relaxed_in": "r²SCAN", "starting_structure": "a calculated one from the Alexandria database"}, "values": {"sites": {"Sb": {"isomer_shift_mm_per_s": 2.35, "quadrupole_coupling_mm_per_s": 2.75, "Vzz_1e21_V_per_m2": -6.28, "asymmetry": 0.05, "Vzz_axis": "along c", "contact_hyperfine_field_T": null}}}, "ground_state": {"method": "r²SCAN", "program": "dft", "energy_above_hull_meV_per_atom": 27, "magnetic_order": "antiferromagnetic"}, "notes_on_the_results": {"notes": ["At Sb the calculation gives a contact hyperfine field of zero."]}, "run_times": {"this_property": ["r²SCAN single point with electric field gradients, 2 runs (14 atoms, spin-polarised): 33 s (400 k-points) and 78 s (784 k-points) on 16 vCPUs (AMD EPYC).", "r²SCAN single point (14 atoms, 400 k-points, spin-polarised): 85 s on 16 vCPUs (AMD EPYC).", "Together these used 52 vCPU-minutes."]}}